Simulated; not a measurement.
{"formula": "RhSbSe", "space_group": "P2_13", "property": "refractive index and optical absorption", "method": {"name": "r²SCAN by independent particles, moved to HSE06's gap, without excitons, local fields, phonons or spin–orbit coupling", "program": "dft", "known_error": "In our tests on 54 crystals with direct gaps over 1.2 eV, it missed the refractive index measured below the gap by 3% on average, while Abbe numbers were about a quarter too high, and absorption near the edge was often only half the measured."}, "notes": ["If p, d or f levels of Sb form a band edge, spin–orbit coupling mixes them, which can brighten a weak or forbidden transition, though not one that parity forbids.", "The onsets share the error of HSE06's gap. In our tests on 13 compounds of Ru, Rh or Os without moments, to which it gave under 2.3 eV, HSE06's gap was always wider than the measured one, by 0.35 eV on average.", "Coordinates of k are in the reciprocal axes of the conventional cell."], "caution": "Some of these results are doubtful; see the notes after them.", "structure": {"cell": {"a": 6.224}, "sites": [["Rh", "4a", 0.2539, 0.2539, 0.2539], ["Sb", "4a", 0.6271, 0.6271, 0.6271], ["Se", "4a", 0.8713, 0.8713, 0.8713]], "relaxed_in": "r²SCAN", "starting_structure": "a calculated one from the Materials Project"}, "values": {"refractive_index_at_long_wavelengths": 4.23, "electronic_permittivity": 17.9, "refractive_index_at_589_nm": 6.12, "abbe_number": null, "onset_of_direct_absorption_at_1_per_μm_eV": 1.53, "onset_above_band_gap_eV": 0.34, "onset_of_direct_absorption_at_10_per_μm_eV": 1.59, "direct_absorption_at_589_nm_per_μm": 46, "efficiency_of_an_ideal_solar_cell_0.5_μm_thick_by_direct_absorption_percent": 22.9}, "ground_state": {"method": "r²SCAN", "program": "dft", "energy_above_hull_meV_per_atom": 0, "magnetic_order": "none"}, "notes_on_the_results": {"notes": ["Every transition is moved up by 0.32 eV, which makes the least direct gap 1.53 eV, as in HSE06. The band gap in HSE06 is 1.19 eV, and without phonons nothing is absorbed between the two.", "The transition across r²SCAN's least direct gap, at a point near k = (0.25, 0.01, 0.03), is weak: its Kane energy 2|p|²/m is 0.41 eV, as a mean over polarisations. The first transition at that point whose mean Kane energy is 1 eV or more lies 2.17 eV higher. But absorption is strong just above that gap, so the transition across the least direct gap doesn't describe the edge.", "Up to 9 eV, the mean ε₂, smoothed, has peaks of 25 at 2.2 eV, 25 at 2.6 eV and 5.8 at 8.0 eV.", "Light of 589 nm lies above the direct gap, so the index there is the real part of a complex one, which we haven't tested and which can change fast with the wavelength. The index doesn't rise from 656 nm to 486, where it is 5.68 and 4.91, so it has no Abbe number.", "Sunlight (AM1.5G) offers 40.4 mA/cm² above the band gap of 1.19 eV, of which a film 500 nm thick on a mirror, with no reflection at its front, absorbs 28.0 by direct transitions. With only the radiative loss of a perfect absorber with that gap, a film's efficiency would be 22.9%. With so indirect a gap a real film also absorbs with a phonon's help, as silicon does, and could be far more efficient.", "Spin–orbit coupling, which is left out, narrows the band gap by 0.05 eV, but hardly changes the least direct one.", "The remaining notes are on the crystal's structure and ground state.", "Without spin–orbit coupling, a narrow gap in r²SCAN of a compound of Sb, Te, Hg or Tl can be too wide as well as too narrow."]}, "run_times": {"this_property": ["HSE06 single point with band energies (12 atoms, 54 k-points, bands at 5 k-points): 71 s on 16 vCPUs (AMD EPYC).", "HSE06 single point (12 atoms, 54 k-points): 43 s on 16 vCPUs (AMD EPYC).", "r²SCAN single point with independent-particle optics, 2 runs (12 atoms, 128 k-points): 14 s (1 k-point for the optics, 38 empty bands) and 5.8 min (67 empty bands) on 4 vCPUs (AMD EPYC).", "Together these used 55 vCPU-minutes."]}}